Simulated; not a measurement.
{"formula": "SrNi4As2", "space_group": "Cmmm", "property": "plasma frequency and Fermi velocity", "method": {"name": "r²SCAN", "program": "The DFT code and BoltzTraP2 26.3.1", "known_error": "In our tests on 28 metals, its plasma frequencies missed the measured ones by 13% in the median and were mostly too high, most of all in the magnets Fe and FeSn, at 1.7 and 2.6 times the measured."}, "notes": ["BoltzTraP2 interpolated the bands from 308 irreducible k-points. The sums over the Fermi surface are at 300 K, without spin–orbit coupling. The plasma frequency is Drude's, unscreened. All electrons are taken to have one mean free path λ, which isn't calculated. Correlations that make electrons heavier are left out.", "These are the figures of the magnetic order that is given, and can change much with that order."], "caution": "The crystal's structure or ground state is in some doubt; see the notes after the results.", "values": {"plasma_frequency_eV": 3.68, "rms_fermi_velocity_1e5_m_per_s": 3.03, "resistivity_times_mean_free_path_1e-16_ohm_m2": 12.6, "lowest_plasma_frequency_eV": 3.38, "highest_plasma_frequency_eV": 4.07, "resistivity_times_mean_free_path_along_best_axis_1e-16_ohm_m2": 9.74, "resistivity_times_mean_free_path_along_worst_axis_1e-16_ohm_m2": 18.3, "spin_polarisation_of_current_percent": 22}, "structure": {"cell": {"a": 3.977, "b": 14.281, "c": 3.957}, "sites": [["Sr", "2a", 0, 0, 0], ["Ni", "4i", 0, 0.3016, 0], ["Ni", "4j", 0, 0.1971, 0.5], ["As", "4j", 0, 0.3826, 0.5]], "relaxed_in": "r²SCAN", "starting_structure": "a calculated one from the Alexandria database"}, "ground_state": {"method": "r²SCAN", "program": "dft", "energy_above_hull_meV_per_atom": 80, "magnetic_order": "ferromagnetic"}, "notes_on_the_results": {"notes": ["The plasma frequency is 4.07 eV along a, 3.54 along c and 3.38 along b, with a root mean square of 3.68.", "The resistivity times λ is 9.74 × 10⁻¹⁶ Ω m² along a, 12.3 along c and 18.3 along b, with a harmonic mean of 12.6.", "The mean plasma frequency is 2.87 eV for the majority spin and 2.30 eV for the minority spin, which add in squares. In these sums the two spins have 0.32 and 0.58 states per eV and atom, with root-mean-square velocities of 3.95 and 2.37 × 10⁵ m/s. With one relaxation time, the current's spin polarisation is 22%, in favour of the majority spin.", "The remaining notes are on the crystal's structure and ground state.", "Another structure of this formula, one from Alexandria in space group R-3m, lies 37 meV per atom below the crystal.", "DFT often gives a metal weak moments that the real one lacks, so this one's may not be real."]}, "run_times": {"this_property": ["r²SCAN single point with band energies, 3 runs (7 atoms, 800 k-points, spin-polarised): from 12 s (bands at 308 k-points) to 28 s (bands at 132 k-points) on 16 vCPUs, summing to 56 s.", "BoltzTraP2, band interpolation and Boltzmann transport, 2 runs (7 atoms, 15 bands): 9 s (132 irreducible k-points) and 9 s (308 irreducible k-points) on 4 vCPUs (AMD EPYC).", "Together these used 16 vCPU-minutes."]}}